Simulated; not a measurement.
{"formula": "WMoSeS3", "space_group": "P3m1", "property": "relaxed structure and formation energy", "method": {"name": "r²SCAN+rVV10", "program": "our DFT code", "known_error": "On layered crystals in our tests, it missed measured formation enthalpies by 0.08 eV per atom and volumes by 1.9% on average. Its competing phases and elements may have used any of our builds. Put on one zero, their energies agreed within 0.13 meV per atom in nine of ten, but about one magnetic run in fifty ended in another state."}, "notes": ["The values with spin–orbit coupling rest on a further run, with no atom moved. All the others leave it out. In our tests on six compounds, our DFT code and VASP differed by 0.01 eV per atom on average in the coupling's effect on the formation energy.", "The hull is built from a list of measured and predicted phases of these elements, in the same method. Most of those were relaxed by a learned potential and then loosely by DFT, which in a few left the potential's cell as it was.", "In our tests the cohesive energies of 22 transition metals missed by 0.4 eV per atom on average, and a compound carries its elements' errors in proportion.", "A label such as W1 counts that element's sites, in the structure's order.", "The formation energy is relative to bcc W, bcc Mo, trigonal Se and orthorhombic S₈."], "caution": "Some of these results are doubtful; see the notes after them.", "values": {"formation_energy_eV_per_atom": -0.885, "energy_above_hull_meV_per_atom": 10, "cohesive_energy_eV_per_atom": 5.27, "band_gap_eV": 0.78, "gap_is_direct": false, "least_direct_gap_eV": 0.99, "density_g_per_cm3": 6.73, "volume_Å3_per_atom": 18.7, "magnetic_order": "none", "formation_energy_with_spin_orbit_eV_per_atom": -0.872, "band_gap_with_spin_orbit_eV": 0.76, "least_direct_gap_with_spin_orbit_eV": 0.9, "dimensions_of_bonding": 2, "is_polar": true, "nearest_neighbours_Å": {"Mo–S": 2.41, "W–S": 2.41, "Mo–Se": 2.51}, "neighbours": {"W1 and W2": "6 S at 2.41 Å and 6 W at 3.20 Å [WS₆ trigonal prism]", "Mo1": "6 S at 2.41 Å and 6 Mo at 3.20 Å [MoS₆ trigonal prism]", "Mo2": "6 Se at 2.51 Å and 6 Mo at 3.20 Å [MoSe₆ trigonal prism]", "Se1 and Se2": "3 Mo at 2.51 Å", "S1, S2, S3 and S6": "3 W at 2.41 Å", "S4 and S5": "3 Mo at 2.41 Å"}, "lowest_mixture_of_other_formulas": [{"formula": "WS2", "space_group": "P6_3/mmc", "share_of_atoms": 0.5, "formation_energy_eV_per_atom": -0.916, "structure_is_from": "the Materials Project"}, {"formula": "Mo3Se4S2", "space_group": "Cmcm", "share_of_atoms": 0.375, "formation_energy_eV_per_atom": -0.834, "structure_is_from": "our own calculations"}, {"formula": "MoS2", "space_group": "P6_3/mmc", "share_of_atoms": 0.125, "formation_energy_eV_per_atom": -0.991, "structure_is_from": "the Materials Project"}], "energy_above_that_mixture_meV_per_atom": 10}, "structure": {"cell": {"a": 3.201, "c": 25.276}, "sites": [["W", "1a", 0, 0, 0], ["W", "1b", "1/3", "2/3", 0.2461], ["Mo", "1a", 0, 0, 0.4917], ["Mo", "1b", "1/3", "2/3", 0.7455], ["Se", "1a", 0, 0, 0.6784], ["Se", "1a", 0, 0, 0.8125], ["S", "1a", 0, 0, 0.1847], ["S", "1a", 0, 0, 0.3075], ["S", "1b", "1/3", "2/3", 0.0614], ["S", "1b", "1/3", "2/3", 0.4305], ["S", "1b", "1/3", "2/3", 0.5529], ["S", "1b", "1/3", "2/3", 0.9386]], "relaxed_in": "r²SCAN+rVV10", "before_relaxation": {"source": "a calculated one from the Alexandria database", "space_group": "P3m1", "cell": {"a": 3.221, "c": 28.42}, "sites": [["W", "1a", 0, 0, 0], ["W", "1b", "1/3", "2/3", 0.2458], ["Mo", "1a", 0, 0, 0.491], ["Mo", "1b", "1/3", "2/3", 0.7432], ["Se", "1a", 0, 0, 0.6829], ["Se", "1a", 0, 0, 0.8034], ["S", "1a", 0, 0, 0.1909], ["S", "1a", 0, 0, 0.3008], ["S", "1b", "1/3", "2/3", 0.055], ["S", "1b", "1/3", "2/3", 0.4363], ["S", "1b", "1/3", "2/3", 0.5458], ["S", "1b", "1/3", "2/3", 0.945]]}}, "notes_on_the_results": {"notes": ["DFT reaches this structure both by itself and after a learned potential has taken the relaxation's first steps. No distortion of lower symmetry was looked for, except any that an order of spins or orbitals brings, so the crystal may be unstable against one.", "Through its 6 S, each W shares edges with 6 W. Through its 6 S, Mo1 shares edges with 6 Mo. Through its 6 Se, Mo2 shares edges with 6 Mo.", "The strongest bonds, judged by their lengths, form layers, and the shortest contact between those is S–S at 3.62 Å.", "Another structure of this formula, one from the Materials Project in space group P3m1 too but with its atoms arranged differently, lies 18 meV per atom above the crystal.", "No moments survive from a start with parallel spins.", "The band gap is indirect, from Γ to K. The least direct gap lies at K.", "At its size, the gap in r²SCAN+rVV10 is typically 20 to 40% too narrow, by our tests, and can be under half the real one."]}, "run_times": {"relaxation_and_ground_state": ["The learned potential PET-MAD, first guess at the structure, which DFT may not use (12 atoms): 12 s on 4 vCPUs (Intel Xeon).", "Our DFT code, r²SCAN+rVV10 single point, 3 runs (12 atoms): from 10 s (64 k-points) to 17 s (49 k-points, spin-polarised) on 4 vCPUs (AMD EPYC), summing to 41 s.", "Our DFT code, r²SCAN+rVV10 relaxation, 3 runs (12 atoms): from 17 s (49 k-points, 5 steps) to 23 s (49 k-points, 7 steps) on 4 vCPUs (AMD EPYC), summing to 59 s.", "Our DFT code, r²SCAN+rVV10 relaxation (12 atoms, 225 k-points, 2 steps): 10 s on 16 vCPUs (AMD EPYC).", "Our DFT code, r²SCAN+rVV10 single point with band energies, 2 runs (12 atoms, 144 k-points): 9 s (bands at 38 k-points) and 17 s (bands at 122 k-points) on 16 vCPUs (AMD EPYC).", "Our DFT code, r²SCAN+rVV10 single point with band energies (12 atoms, 144 k-points, bands at 21 k-points): 19 s on 4 vCPUs (AMD EPYC).", "Our DFT code, r²SCAN+rVV10+SOC single point with band energies (12 atoms, 64 k-points, bands at 9 k-points): 12 s on 16 vCPUs (AMD EPYC).", "Together these used 22 vCPU-minutes."]}}